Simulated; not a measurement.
{"series": "Sb adatoms on bare faces of compounds and semiconductors", "what_changes": "the substrate", "about": "These values are gathered from the members' own records, and the series may have further members that aren't given here. A pair of members is compared in the methods that have both. The methods disagree on it if two put it in opposite orders, each by more than any stated margin, and it's otherwise too close to tell if one is within that margin. Signs are counted likewise. A percentage is null where the mean size is within the margin. Agreement between methods doesn't show that they're right.", "quantities": [{"quantity": "barrier for hopping, in the easiest direction, in eV", "methods_and_checks": ["Plane-wave PAW in the DFT code. Sites and paths were searched on a learned potential that was corrected to each member's first method, and were converged in every semilocal one, while any hybrid's values are single points. A barrier for hopping is the highest saddle on the lowest route that was found from the adatom's lowest site to a copy of it, less that site's energy. On flat faces, mostly of metals, r²SCAN+rVV10's barriers have a median error of 26% against 87 measurements, which misses our mark of 20%. Only 9 of them weren't on metals."], "members": [{"member": "bare AlN(10-10)", "r²SCAN+rVV10": 0.657, "rev-vdW-DF2": 0.585, "PBEsol": 0.519, "HSE06": 0.728}, {"member": "bare C54-TiSi₂(001)", "r²SCAN+rVV10": 1.038, "rev-vdW-DF2": 0.867, "RPBE": 0.853}, {"member": "bare CoSi₂(111), ending in a Si–Co–Si trilayer", "r²SCAN+rVV10": 0.595, "rev-vdW-DF2": 0.55, "RPBE": 0.637}, {"member": "bare GaAs(110)", "r²SCAN+rVV10": 0.416, "rev-vdW-DF2": 0.334, "PBEsol": 0.297, "HSE06": 0.392}, {"member": "bare GaN(10-10)", "note": "Its own record lists a doubt.", "r²SCAN+rVV10": 0.912, "rev-vdW-DF2": 0.799, "PBEsol": 0.737, "HSE06": 0.997}, {"member": "bare InAs(110)", "note": "Its own record lists a doubt.", "r²SCAN+rVV10": 0.365, "rev-vdW-DF2": 0.228, "PBEsol": 0.25, "HSE06": 0.334}, {"member": "bare InP(110)", "note": "Its own record lists a doubt.", "r²SCAN+rVV10": 0.435, "rev-vdW-DF2": 0.283, "PBEsol": 0.233, "HSE06": 0.406}, {"member": "bare MgO(100)", "note": "Its own record lists a doubt.", "r²SCAN+rVV10": 0.37, "rev-vdW-DF2": 0.392, "PBEsol": 0.529}, {"member": "bare NiAl(110)", "r²SCAN+rVV10": 0.545, "rev-vdW-DF2": 0.486, "RPBE": 0.474}, {"member": "bare NiSi(010), in the setting Pnma, whose b is the shortest axis", "note": "Its own record lists a doubt.", "r²SCAN+rVV10": 0.529, "rev-vdW-DF2": 0.465, "RPBE": 0.459}, {"member": "bare RuAl(110)", "note": "Its own record lists a doubt.", "rev-vdW-DF2": 0.672, "r²SCAN+rVV10": 0.729, "RPBE": 0.641}, {"member": "bare Si(100), with buckled dimers (p(2×2))", "note": "Its own record lists a doubt, and the adatom is only metastable on the surface.", "r²SCAN+rVV10": 0.451, "rev-vdW-DF2": 0.368, "PBEsol": 0.492, "HSE06": 0.6}, {"member": "bare TaC(100)", "r²SCAN+rVV10": 0.974, "rev-vdW-DF2": 0.895, "RPBE": 0.834}, {"member": "bare TiC(100)", "r²SCAN+rVV10": 0.221, "rev-vdW-DF2": 0.192, "RPBE": 0.225}, {"member": "bare TiN(100)", "note": "Its own record lists a doubt.", "r²SCAN+rVV10": 0.818, "rev-vdW-DF2": 0.884, "RPBE": 0.692}, {"member": "bare TiN(111), ending in Ti", "note": "Its own record lists a doubt.", "rev-vdW-DF2": 0.087, "r²SCAN+rVV10": 0.14, "RPBE": 0.093}, {"member": "bare WC(0001), ending in W", "r²SCAN+rVV10": 0.469, "rev-vdW-DF2": 0.454, "RPBE": 0.433}, {"member": "bare ZrN(100)", "note": "Its own record lists a doubt.", "r²SCAN+rVV10": 0.849, "rev-vdW-DF2": 0.952, "RPBE": 0.715}, {"member": "bare cubic TaN(100), distorted", "note": "Its own record lists a doubt.", "rev-vdW-DF2": 0.395, "r²SCAN+rVV10": 0.34, "RPBE": 0.275}, {"member": "bare monoclinic HfO₂(-111)", "note": "Its own record lists a doubt.", "r²SCAN+rVV10": 0.741, "rev-vdW-DF2": 0.621, "PBEsol": 0.665, "HSE06": 0.782}, {"member": "bare monoclinic ZrO₂(-111)", "note": "Its own record lists a doubt.", "r²SCAN+rVV10": 0.733, "rev-vdW-DF2": 0.64, "PBEsol": 0.662, "HSE06": 0.628}, {"member": "bare tetragonal W₂N(001), of the β-Mo₂N type", "note": "Its own record lists a doubt.", "rev-vdW-DF2": 1.732, "r²SCAN+rVV10": 1.834, "RPBE": 1.672}, {"member": "bare wurtzite ZnO(10-10)", "note": "Its own record lists a doubt.", "r²SCAN+rVV10": 0.726, "rev-vdW-DF2": 0.553, "HSE06": 0.785}, {"member": "bare α-Al₂O₃(0001)", "r²SCAN+rVV10": 0.583, "rev-vdW-DF2": 0.499, "PBEsol": 0.521, "HSE06": 0.571}, {"member": "bare β-Mo₂N(001)", "note": "Its own record lists a doubt.", "rev-vdW-DF2": 1.689, "r²SCAN+rVV10": 1.811, "RPBE": 1.643}, {"member": "bare β-Si₃N₄(0001)", "r²SCAN+rVV10": 1.557, "rev-vdW-DF2": 1.402, "PBEsol": 1.582, "HSE06": 1.717}, {"member": "bare θ-TaN(0001), ending in Ta", "note": "Its own record lists a doubt.", "rev-vdW-DF2": 0.519, "r²SCAN+rVV10": 0.47, "RPBE": 0.465}], "agreement": {"margin": 0.02, "all methods": {"on_each_member's_sign": {"agree": 27, "disagree": 0}, "on_each_pair's_order": {"agree": 308, "disagree": 18, "too_close_to_tell": 25}}, "rev-vdW-DF2 against r²SCAN+rVV10": {"on_each_member's_sign": {"agree": 27, "disagree": 0}, "on_each_pair's_order": {"agree": 315, "disagree": 15, "too_close_to_tell": 21}, "mean_difference": -0.0654, "mean_absolute_difference_as_percent_of_the_mean_size": 12.2, "mean_absolute_difference_in_changes_between_members_as_percent_of_their_mean_size": 18.4}, "RPBE against r²SCAN+rVV10": {"on_each_member's_sign": {"agree": 15, "disagree": 0}, "on_each_pair's_order": {"agree": 99, "disagree": 0, "too_close_to_tell": 6}, "mean_difference": -0.0834, "mean_absolute_difference_as_percent_of_the_mean_size": 11.8, "mean_absolute_difference_in_changes_between_members_as_percent_of_their_mean_size": 14.7}, "PBEsol against r²SCAN+rVV10": {"on_each_member's_sign": {"agree": 11, "disagree": 0}, "on_each_pair's_order": {"agree": 44, "disagree": 3, "too_close_to_tell": 8}, "mean_difference": -0.0666, "mean_absolute_difference_as_percent_of_the_mean_size": 16.4, "mean_absolute_difference_in_changes_between_members_as_percent_of_their_mean_size": 33.5}, "HSE06 against r²SCAN+rVV10": {"on_each_member's_sign": {"agree": 11, "disagree": 0}, "on_each_pair's_order": {"agree": 48, "disagree": 2, "too_close_to_tell": 5}, "mean_difference": 0.0331, "mean_absolute_difference_as_percent_of_the_mean_size": 10.1, "mean_absolute_difference_in_changes_between_members_as_percent_of_their_mean_size": 27.7}}}, {"quantity": "adsorption energy, in eV", "methods_and_checks": ["Plane-wave PAW in the DFT code. Sites and paths were searched on a learned potential that was corrected to each member's first method, and were converged in every semilocal one, while any hybrid's values are single points. An adsorption energy is from the clean slab and the free atom, and is negative where the atom binds. Against 26 measured adsorption energies of metal atoms, nearly all on metals, r²SCAN+rVV10's median error is 26% (0.53 eV; always guessing the measured median gives 15%), and it binds too strongly in 21. That misses our mark of 10%."], "members": [{"member": "bare AlN(10-10)", "r²SCAN+rVV10": -2.308, "rev-vdW-DF2": -2.379, "PBEsol": -2.432, "HSE06+D3(BJ)": -2.534}, {"member": "bare C54-TiSi₂(001)", "r²SCAN+rVV10": -4.183, "rev-vdW-DF2": -4.11, "RPBE": -3.417}, {"member": "bare CoSi₂(111), ending in a Si–Co–Si trilayer", "r²SCAN+rVV10": -4.011, "rev-vdW-DF2": -3.863, "RPBE": -3.284}, {"member": "bare GaAs(110)", "r²SCAN+rVV10": -1.905, "rev-vdW-DF2": -2.1, "PBEsol": -2.224, "HSE06+D3(BJ)": -2.078}, {"member": "bare GaN(10-10)", "note": "Its own record lists a doubt.", "r²SCAN+rVV10": -2.364, "rev-vdW-DF2": -2.444, "PBEsol": -2.424, "HSE06+D3(BJ)": -2.511}, {"member": "bare Ge(100), with buckled dimers (p(2×2))", "note": "Its own record lists a doubt, and the adatom is only metastable on the surface. A rearranged structure has an adsorption energy of -2.90 eV in r²SCAN+rVV10.", "r²SCAN+rVV10": -2.639, "rev-vdW-DF2": -2.796, "PBEsol": -2.85, "HSE06+D3(BJ)": -2.692}, {"member": "bare InAs(110)", "note": "Its own record lists a doubt.", "r²SCAN+rVV10": -1.86, "rev-vdW-DF2": -2.046, "PBEsol": -2.122, "HSE06+D3(BJ)": -1.989}, {"member": "bare InP(110)", "note": "Its own record lists a doubt.", "r²SCAN+rVV10": -2.023, "rev-vdW-DF2": -2.181, "PBEsol": -2.249, "HSE06+D3(BJ)": -2.14}, {"member": "bare MgO(100)", "note": "Its own record lists a doubt.", "r²SCAN+rVV10": -0.679, "rev-vdW-DF2": -0.689, "PBEsol": -0.763}, {"member": "bare NiAl(110)", "r²SCAN+rVV10": -3.722, "rev-vdW-DF2": -3.655, "RPBE": -2.983}, {"member": "bare NiSi(010), in the setting Pnma, whose b is the shortest axis", "note": "Its own record lists a doubt.", "r²SCAN+rVV10": -3.848, "rev-vdW-DF2": -3.832, "RPBE": -3.18}, {"member": "bare RuAl(110)", "note": "Its own record lists a doubt.", "rev-vdW-DF2": -4.31, "r²SCAN+rVV10": -4.348, "RPBE": -3.594}, {"member": "bare Si(100), with buckled dimers (p(2×2))", "note": "Its own record lists a doubt, and the adatom is only metastable on the surface.", "r²SCAN+rVV10": -2.995, "rev-vdW-DF2": -2.965, "PBEsol": -3.276, "HSE06+D3(BJ)": -3.031}, {"member": "bare TaC(100)", "r²SCAN+rVV10": -3.285, "rev-vdW-DF2": -3.347, "RPBE": -2.55}, {"member": "bare TiC(100)", "r²SCAN+rVV10": -2.711, "rev-vdW-DF2": -2.876, "RPBE": -2.069}, {"member": "bare TiN(100)", "note": "Its own record lists a doubt.", "r²SCAN+rVV10": -2.676, "rev-vdW-DF2": -2.705, "RPBE": -1.85}, {"member": "bare TiN(111), ending in Ti", "note": "Its own record lists a doubt.", "rev-vdW-DF2": -4.877, "r²SCAN+rVV10": -4.831, "RPBE": -4.16}, {"member": "bare WC(0001), ending in W", "r²SCAN+rVV10": -4.636, "rev-vdW-DF2": -4.59, "RPBE": -3.848}, {"member": "bare ZrN(100)", "note": "Its own record lists a doubt.", "r²SCAN+rVV10": -3.509, "rev-vdW-DF2": -3.403, "RPBE": -2.616}, {"member": "bare anatase TiO₂(101)", "note": "Its own record lists a doubt.", "r²SCAN+rVV10": -0.937, "rev-vdW-DF2": -1.067, "PBEsol": -1.063, "HSE06+D3(BJ)": -1.089}, {"member": "bare cubic TaN(100), distorted", "note": "Its own record lists a doubt.", "rev-vdW-DF2": -3.105, "r²SCAN+rVV10": -3.067, "RPBE": -2.323}, {"member": "bare monoclinic HfO₂(-111)", "note": "Its own record lists a doubt.", "r²SCAN+rVV10": -1.223, "rev-vdW-DF2": -1.243, "PBEsol": -1.343, "HSE06+D3(BJ)": -1.384}, {"member": "bare monoclinic ZrO₂(-111)", "note": "Its own record lists a doubt.", "r²SCAN+rVV10": -1.211, "rev-vdW-DF2": -1.289, "PBEsol": -1.37, "HSE06+D3(BJ)": -1.327}, {"member": "bare tetragonal W₂N(001), of the β-Mo₂N type", "note": "Its own record lists a doubt.", "rev-vdW-DF2": -4.974, "r²SCAN+rVV10": -5.112, "RPBE": -4.188}, {"member": "bare wurtzite ZnO(10-10)", "note": "Its own record lists a doubt.", "r²SCAN+rVV10": -1.809, "rev-vdW-DF2": -1.918, "PBEsol": -1.846, "HSE06+D3(BJ)": -1.866}, {"member": "bare α-Al₂O₃(0001)", "r²SCAN+rVV10": -1.1, "rev-vdW-DF2": -1.233, "PBEsol": -1.167, "HSE06+D3(BJ)": -1.185}, {"member": "bare α-quartz SiO₂(0001), closed by siloxane bridges", "note": "Its own record lists a doubt.", "r²SCAN+rVV10": -0.138, "rev-vdW-DF2": -0.144, "PBEsol": -0.018, "HSE06+D3(BJ)": -0.249}, {"member": "bare β-Mo₂N(001)", "note": "Its own record lists a doubt.", "rev-vdW-DF2": -4.675, "r²SCAN+rVV10": -4.722, "RPBE": -3.822}, {"member": "bare β-Si₃N₄(0001)", "r²SCAN+rVV10": -3.072, "rev-vdW-DF2": -3.134, "PBEsol": -3.309, "HSE06+D3(BJ)": -3.244}, {"member": "bare θ-TaN(0001), ending in Ta", "note": "Its own record lists a doubt.", "rev-vdW-DF2": -5.068, "r²SCAN+rVV10": -5.103, "RPBE": -4.388}], "agreement": {"margin": 0.02, "all methods": {"on_each_member's_sign": {"agree": 29, "disagree": 0, "too_close_to_tell": 1}, "on_each_pair's_order": {"agree": 428, "disagree": 4, "too_close_to_tell": 3}}, "rev-vdW-DF2 against r²SCAN+rVV10": {"on_each_member's_sign": {"agree": 30, "disagree": 0}, "on_each_pair's_order": {"agree": 430, "disagree": 1, "too_close_to_tell": 4}, "mean_difference": -0.033, "mean_absolute_difference_as_percent_of_the_mean_size": 2.9, "mean_absolute_difference_in_changes_between_members_as_percent_of_their_mean_size": 6.8}, "PBEsol against r²SCAN+rVV10": {"on_each_member's_sign": {"agree": 14, "disagree": 0, "too_close_to_tell": 1}, "on_each_pair's_order": {"agree": 103, "disagree": 0, "too_close_to_tell": 2}, "mean_difference": -0.146, "mean_absolute_difference_as_percent_of_the_mean_size": 9.3, "mean_absolute_difference_in_changes_between_members_as_percent_of_their_mean_size": 13.0}, "RPBE against r²SCAN+rVV10": {"on_each_member's_sign": {"agree": 15, "disagree": 0}, "on_each_pair's_order": {"agree": 103, "disagree": 1, "too_close_to_tell": 1}, "mean_difference": 0.766, "mean_absolute_difference_as_percent_of_the_mean_size": 19.2, "mean_absolute_difference_in_changes_between_members_as_percent_of_their_mean_size": 10.2}, "HSE06+D3(BJ) against r²SCAN+rVV10": {"on_each_member's_sign": {"agree": 14, "disagree": 0}, "on_each_pair's_order": {"agree": 89, "disagree": 1, "too_close_to_tell": 1}, "mean_difference": -0.124, "mean_absolute_difference_as_percent_of_the_mean_size": 6.8, "mean_absolute_difference_in_changes_between_members_as_percent_of_their_mean_size": 6.4}}}, {"quantity": "barrier for hopping, in any other direction, in eV", "methods_and_checks": ["Plane-wave PAW in the DFT code. Sites and paths were searched on a learned potential that was corrected to each member's first method, and were converged in every semilocal one, while any hybrid's values are single points. A barrier for hopping is the highest saddle on the lowest route that was found from the adatom's lowest site to a copy of it, less that site's energy. On flat faces, mostly of metals, r²SCAN+rVV10's barriers have a median error of 26% against 87 measurements, which misses our mark of 20%. Only 9 of them weren't on metals."], "members": [{"member": "bare C54-TiSi₂(001)", "r²SCAN+rVV10": 1.207, "rev-vdW-DF2": 0.948, "RPBE": 0.937}, {"member": "bare GaAs(110)", "r²SCAN+rVV10": 1.199, "rev-vdW-DF2": 1.21, "PBEsol": 1.118, "HSE06": 1.163}, {"member": "bare GaN(10-10)", "note": "Its own record lists a doubt.", "r²SCAN+rVV10": 1.618, "rev-vdW-DF2": 1.586, "PBEsol": 1.593, "HSE06": 1.817}, {"member": "bare InAs(110)", "note": "Its own record lists a doubt.", "r²SCAN+rVV10": 1.067, "rev-vdW-DF2": 1.052, "PBEsol": 0.941, "HSE06": 1.015}, {"member": "bare InP(110)", "note": "Its own record lists a doubt.", "r²SCAN+rVV10": 1.05, "rev-vdW-DF2": 1.03, "PBEsol": 0.947, "HSE06": 0.985}, {"member": "bare NiAl(110)", "r²SCAN+rVV10": 0.61, "rev-vdW-DF2": 0.565, "RPBE": 0.522}, {"member": "bare NiSi(010), in the setting Pnma, whose b is the shortest axis", "note": "Its own record lists a doubt.", "r²SCAN+rVV10": 0.774, "rev-vdW-DF2": 0.639, "RPBE": 0.677}, {"member": "bare Si(100), with buckled dimers (p(2×2))", "note": "Its own record lists a doubt, and the adatom is only metastable on the surface.", "r²SCAN+rVV10": 1.026, "rev-vdW-DF2": 0.859, "PBEsol": 0.946, "HSE06": 1.311}, {"member": "bare cubic TaN(100), distorted", "note": "Its own record lists a doubt.", "rev-vdW-DF2": 0.515, "r²SCAN+rVV10": 0.556, "RPBE": 0.425}, {"member": "bare monoclinic HfO₂(-111)", "note": "Its own record lists a doubt.", "r²SCAN+rVV10": 0.87, "rev-vdW-DF2": 0.7, "PBEsol": 0.734, "HSE06": 1.04}, {"member": "bare monoclinic ZrO₂(-111)", "note": "Its own record lists a doubt.", "r²SCAN+rVV10": 0.794, "rev-vdW-DF2": 0.662, "PBEsol": 0.665, "HSE06": 0.833}, {"member": "bare wurtzite ZnO(10-10)", "note": "Its own record lists a doubt.", "r²SCAN+rVV10": 1.203, "PBEsol": 1.286, "HSE06": 1.475}], "agreement": {"margin": 0.02, "all methods": {"on_each_member's_sign": {"agree": 12, "disagree": 0}, "on_each_pair's_order": {"agree": 51, "disagree": 7, "too_close_to_tell": 4}}, "rev-vdW-DF2 against r²SCAN+rVV10": {"on_each_member's_sign": {"agree": 11, "disagree": 0}, "on_each_pair's_order": {"agree": 50, "disagree": 2, "too_close_to_tell": 3}, "mean_difference": -0.0914, "mean_absolute_difference_as_percent_of_the_mean_size": 9.5, "mean_absolute_difference_in_changes_between_members_as_percent_of_their_mean_size": 27.9}, "PBEsol against r²SCAN+rVV10": {"on_each_member's_sign": {"agree": 8, "disagree": 0}, "on_each_pair's_order": {"agree": 24, "disagree": 0, "too_close_to_tell": 4}, "mean_difference": -0.0746, "mean_absolute_difference_as_percent_of_the_mean_size": 8.6, "mean_absolute_difference_in_changes_between_members_as_percent_of_their_mean_size": 27.8}, "HSE06 against r²SCAN+rVV10": {"on_each_member's_sign": {"agree": 8, "disagree": 0}, "on_each_pair's_order": {"agree": 21, "disagree": 5, "too_close_to_tell": 2}, "mean_difference": 0.101, "mean_absolute_difference_as_percent_of_the_mean_size": 12.7, "mean_absolute_difference_in_changes_between_members_as_percent_of_their_mean_size": 61.6}, "RPBE against r²SCAN+rVV10": {"on_each_member's_sign": {"agree": 4, "disagree": 0}, "on_each_pair's_order": {"agree": 6, "disagree": 0}, "mean_difference": -0.147, "mean_absolute_difference_as_percent_of_the_mean_size": 18.6, "mean_absolute_difference_in_changes_between_members_as_percent_of_their_mean_size": 27.4}}}]}